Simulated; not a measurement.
{"formula": "Ni6Ge2As", "space_group": "P-62m", "property": "optical response and colour of a metal", "method": {"name": "r²SCAN", "program": "dft", "known_error": "In our tests on 21 metals, its reflectance near 633 nm missed the measured one by 4 percentage points in the median, but by 19 to 28 in copper, TiN and AuAl₂, and in an earlier test by 38 in VN."}, "notes": ["The spectrum is that of independent particles, without local fields or spin–orbit coupling. The free electrons' damping isn't calculated, but taken as 0.1 eV. The transitions between bands are smeared by 0.1 eV, and their lifetimes, which would smooth peaks and dips, are left out.", "A reflectance is a flat surface's at normal incidence, and the colour is that of its mirror reflection in daylight. They and ε are means over polarisations. The film is free-standing and has that mean ε, and the sunlight is AM1.5G. The sphere is far smaller than the wavelength, and a value for a range is a mean over photon energy.", "The lowest plasmon is taken as the first energy at which ε₁ rises through zero with an ε₂ under 2, or under 5 if that zero is sharp. The strongest peak of energy loss can lie far higher. Over 8 eV ε₁ often grazes zero, so the plasmon can be many eV wide, and another zero could have counted. Its energy hasn't been tested against measurement."], "values": {"unscreened_plasma_energy_of_free_electrons_eV": 3.92, "least_unscreened_plasma_energy_over_polarisations_eV": 3.74, "polarisation_of_plasmon_and_onset": "none, as they are those of the mean ε", "lowest_plasmon_eV": 19.96, "interband_onset_eV": null, "reflectance_percent": {"450 nm": 47, "550 nm": 57, "633 nm": 60, "650 nm": 61}, "permittivity_at_633_nm": {"ε1": -5.6, "ε2": 23}, "interband_ε2": {"0.5 eV": 24, "0.75 eV": 26, "1 eV": 34, "1.25 eV": 40, "1.5 eV": 38, "2 eV": 22, "3 eV": 10, "5 eV": 9.2}, "plasmonic_quality_−ε1/ε2_at_633_nm": 0.25, "colour_CIELAB": {"L*": 80, "a*": 0, "b*": 9, "C*": 9}, "sunlight_absorbed_by_an_opaque_piece_percent": 42, "daylight_through_a_10_nm_film_percent": 25, "width_of_hyperbolic_range_eV": 0.0, "absorption_of_a_small_sphere_in_water_um2_per_um3": {"400 to 700 nm": 18, "700 to 1350 nm": 3.7}, "mean_interband_ε2_from_800_to_2500_nm": 33}, "structure": {"cell": {"a": 6.182, "c": 3.253}, "sites": [["Ni", "3f", 0.2644, 0, 0], ["Ni", "3g", 0.607, 0, 0.5], ["Ge", "2c", "1/3", "2/3", 0], ["As", "1b", 0, 0, 0.5]], "relaxed_in": "r²SCAN", "starting_structure": "a guess, made by putting other elements into another crystal's structure, and relaxing or resizing it with learned potentials"}, "ground_state": {"method": "r²SCAN", "program": "dft", "energy_above_hull_meV_per_atom": 20, "magnetic_order": "none"}, "notes_on_the_results": {"notes": ["The free electrons' plasma energy is 3.92 eV (4.0 across c and 3.7 along c). The mean ε₁ first rises through zero at 0.61 eV, but with an ε₂ of 29 that is too damped to count as a plasmon. The lowest zero that is sharp, or has little loss, is the plasmon at 19.96 eV.", "Up to 8 eV, the mean ε₂ of the transitions between bands has local peaks of 42 at 1.4 eV, 12 at 3.6 eV and 10 at 5.6 eV. It is already over 1 at 0.3 eV, the lowest energy that is looked at, so no onset is given. A clear window, in which it stays under 1 just above the plasmon, is looked for only where the plasmon lies under 5 eV.", "At 633 nm, depending on the polarisation, it reflects 63% across c and 55% along c, a contrast of 7 points by the unrounded values.", "Between 0.5 and 5 eV, a small sphere of it in water absorbs with its most prominent peak at 3.12 eV, where its cross-section for each volume is 30 μm² per μm³ and ε is 0.54 + 9.1i for the polarisation that absorbs most. By 5 eV that cross-section has risen further, to 41. The sphere's plasmon needs ε₁ near −3.5 and a small ε₂.", "From 7.43 eV to 8 eV, the highest that is looked at, ε₁ is negative for one polarisation and positive for another, and that is the widest of several such stretches. But to count as hyperbolic it has to be larger in size than ε₂ in both, and no such range is 0.05 eV wide. Within that stretch it comes nearest at 7.64 eV, where ε is 0.35 + 5.0i across c and −0.61 + 5.1i along c."]}, "run_times": {"this_property": ["r²SCAN single point with independent-particle optics (9 atoms, 637 k-points, 143 bands, k·p interpolation between the k-points): 2.5 min on 4 vCPUs (AMD EPYC)."]}}